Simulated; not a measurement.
{"formula": "La6Mg23", "space_group": "Fm-3m", "property": "optical response and colour of a metal", "method": {"name": "r²SCAN", "program": "dft", "known_error": "In our tests on 21 metals, its reflectance near 633 nm missed the measured one by 4 percentage points in the median, but by 19 to 28 in copper, TiN and AuAl₂, and in an earlier test by 38 in VN."}, "notes": ["The spectrum is that of independent particles, without local fields or spin–orbit coupling. The free electrons' damping isn't calculated, but taken as 0.1 eV. The transitions between bands are smeared by 0.1 eV, and their lifetimes, which would smooth peaks and dips, are left out.", "A reflectance is a flat surface's at normal incidence, and the colour is that of its mirror reflection in daylight. They and ε are means over polarisations. The film is free-standing and has that mean ε, and the sunlight is AM1.5G. The sphere is far smaller than the wavelength, and a value for a range is a mean over photon energy. The dip is the lowest clear local minimum from 390 to 750 nm, and its place is only rough.", "r²SCAN misplaces the f levels of La, so the transitions from or to them are unreliable.", "The lowest plasmon is taken as the first energy at which ε₁ rises through zero with an ε₂ under 2, or under 5 if that zero is sharp. The strongest peak of energy loss can lie far higher. Over 8 eV ε₁ often grazes zero, so the plasmon can be many eV wide, and another zero could have counted. Its energy hasn't been tested against measurement."], "values": {"unscreened_plasma_energy_of_free_electrons_eV": 1.99, "lowest_plasmon_eV": 10.52, "interband_onset_eV": null, "reflectance_percent": {"450 nm": 63, "550 nm": 68, "633 nm": 71, "650 nm": 71}, "permittivity_at_633_nm": {"ε1": -15, "ε2": 18}, "dip_in_reflectance": {"wavelength_nm": 480, "reflectance_percent": 60}, "interband_ε2": {"0.5 eV": 76, "0.75 eV": 77, "1 eV": 51, "1.25 eV": 46, "1.5 eV": 37, "2 eV": 17, "3 eV": 11, "5 eV": 2.7}, "plasmonic_quality_−ε1/ε2_at_633_nm": 0.81, "colour_CIELAB": {"L*": 86, "a*": 1, "b*": 5, "C*": 5}, "sunlight_absorbed_by_an_opaque_piece_percent": 31, "daylight_through_a_10_nm_film_percent": 27, "absorption_of_a_small_sphere_in_water_um2_per_um3": {"400 to 700 nm": 18, "700 to 1350 nm": 3.4}, "mean_interband_ε2_from_800_to_2500_nm": 56}, "structure": {"cell": {"a": 14.581}, "sites": [["La", "24e", 0.296, 0, 0], ["Mg", "4a", 0, 0, 0], ["Mg", "24d", 0, 0.25, 0.25], ["Mg", "32f", 0.1217, 0.1217, 0.1217], ["Mg", "32f", 0.3273, 0.3273, 0.3273]], "relaxed_in": "r²SCAN", "starting_structure": "a calculated one from the Alexandria database"}, "ground_state": {"method": "r²SCAN", "program": "dft", "energy_above_hull_meV_per_atom": 22, "magnetic_order": "none"}, "notes_on_the_results": {"notes": ["The mean ε₁ first rises through zero at 0.38 eV, but with an ε₂ of 93 that is too damped to count as a plasmon. The lowest zero that is sharp, or has little loss, is the plasmon at 10.52 eV.", "The mean ε₂ of the transitions between bands is already over 1 at 0.3 eV, the lowest energy that is looked at, so no onset is given. A clear window, in which it stays under 1 just above the plasmon, is looked for only where the plasmon lies under 5 eV.", "The absorption of a small sphere of it in water has no strong, clear peak between 0.5 and 5 eV, but rises to 186 μm² per μm³ by 5 eV. The sphere's plasmon needs ε₁ near −3.5 and a small ε₂."]}, "run_times": {"this_property": ["r²SCAN single point with independent-particle optics (29 atoms, 5×5×5 k-mesh, 433 bands, k·p interpolation between the k-points): 99 s on 16 vCPUs (Intel Xeon)."]}}